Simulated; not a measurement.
{"formula": "YMgAg4", "space_group": "C2/m", "property": "optical response and colour of a metal", "method": {"name": "r²SCAN", "program": "dft", "known_error": "In our tests on 21 metals, its reflectance near 633 nm missed the measured one by 4 percentage points in the median, but by 19 to 28 in copper, TiN and AuAl₂, and in an earlier test by 38 in VN."}, "notes": ["The spectrum is that of independent particles, without local fields or spin–orbit coupling. The free electrons' damping isn't calculated, but taken as 0.1 eV. The transitions between bands are smeared by 0.1 eV, and their lifetimes, which would smooth peaks and dips, are left out.", "A reflectance is a flat surface's at normal incidence, and the colour is that of its mirror reflection in daylight. They and ε are means over polarisations. The film is free-standing and has that mean ε, and the sunlight is AM1.5G. The sphere is far smaller than the wavelength, and a value for a range is a mean over photon energy.", "r²SCAN puts the filled d bands of Ag too high, so any transitions from them begin too low, in a true metal by some tenths of an eV.", "The lowest plasmon is taken as the first energy at which ε₁ rises through zero with an ε₂ under 2, or under 5 if that zero is sharp. The strongest peak of energy loss can lie far higher. Over 8 eV ε₁ often grazes zero, so the plasmon can be many eV wide, and another zero could have counted. Its energy hasn't been tested against measurement."], "values": {"unscreened_plasma_energy_of_free_electrons_eV": 5.38, "least_unscreened_plasma_energy_over_polarisations_eV": 5.26, "polarisation_of_plasmon_and_onset": "none, as they are those of the mean ε", "lowest_plasmon_eV": 9.53, "interband_onset_eV": null, "reflectance_percent": {"450 nm": 50, "550 nm": 53, "633 nm": 61, "650 nm": 62}, "permittivity_at_633_nm": {"ε1": -7.6, "ε2": 12}, "interband_ε2": {"0.5 eV": 45, "0.75 eV": 28, "1 eV": 26, "1.25 eV": 24, "1.5 eV": 18, "2 eV": 11, "3 eV": 8.9, "5 eV": 4.9}, "plasmonic_quality_−ε1/ε2_at_633_nm": 0.63, "colour_CIELAB": {"L*": 79, "a*": 3, "b*": 4, "C*": 5}, "sunlight_absorbed_by_an_opaque_piece_percent": 36, "daylight_through_a_10_nm_film_percent": 36, "width_of_hyperbolic_range_eV": 0.0, "absorption_of_a_small_sphere_in_water_um2_per_um3": {"400 to 700 nm": 24, "700 to 1350 nm": 5.8}, "mean_interband_ε2_from_800_to_2500_nm": 27}, "structure": {"cell": {"a": 9.639, "b": 3.723, "c": 6.978, "beta": 109.56}, "sites": [["Y", "2a", 0, 0, 0], ["Mg", "2c", 0, 0, 0.5], ["Ag", "4i", 0.3318, 0, 0.1877], ["Ag", "4i", 0.3342, 0, 0.6505]], "relaxed_in": "r²SCAN", "starting_structure": "a calculated one from the Alexandria database"}, "ground_state": {"method": "r²SCAN", "program": "dft", "energy_above_hull_meV_per_atom": 53, "magnetic_order": "none"}, "notes_on_the_results": {"notes": ["The free electrons' plasma energy is 5.38 eV (5.5 at 6° from c, 5.4 along b and 5.3 nearly perpendicular to the bc plane). With the transitions between bands, the lowest plasmon lies at 9.53 eV, where the mean ε₁ rises through zero and ε₂, with the free electrons' part, is 1.3.", "The mean ε₂ of the transitions between bands is already over 1 at 0.3 eV, the lowest energy that is looked at, so no onset is given. A clear window, in which it stays under 1 just above the plasmon, is looked for only where the plasmon lies under 5 eV.", "At 633 nm, by axis, ε is −10 + 13i along b, −8.4 + 11i at 11° from c and −3.9 + 12i at 30° from a. Depending on the polarisation, the reflectance runs from 53 to 67%, a contrast of 14 points.", "The absorption of a small sphere of it in water has no strong, clear peak between 0.5 and 5 eV, but rises to 95 μm² per μm³ by 5 eV. The sphere's plasmon needs ε₁ near −3.5 and a small ε₂.", "The remaining notes are on the crystal's structure and ground state.", "Another structure of this formula, one built by analogy with a form of YMgCu₄, in space group F-43m, lies 10 meV per atom below the crystal."]}, "run_times": {"this_property": ["r²SCAN single point with independent-particle optics (6 atoms, 576 k-points, 90 bands, k·p interpolation between the k-points): 89 s on 4 vCPUs (AMD EPYC)."]}}